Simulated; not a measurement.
{"formula": "CaBi2O6", "space_group": "P4_2/mnm", "property": "spin–orbit splittings at the band edges", "method": {"name": "r²SCAN with spin–orbit coupling", "program": "dft", "known_error": "In our tests on 11 semiconductors with no atom heavier than tellurium, r²SCAN's split-off energies were typically 5% under the measured ones (in Carrier and Wei, arXiv:cond-mat/0403409), while its gaps are usually too narrow, and its spin splittings have had only one test against measurement (Sakano et al., arXiv:1205.3005)."}, "notes": ["The bands, and so the gap, were made self-consistent with spin–orbit coupling, with no atom moved.", "The crystal has an inversion, which with time reversal keeps every level twofold, so no band's spins are split.", "The remaining notes are on the crystal's structure and ground state.", "The ground state's two gaps alone don't show whether spin–orbit coupling has inverted the bands."], "caution": "The crystal's structure or ground state is in some doubt; see the notes after the results.", "values": {"r²SCAN_gap_without_the_coupling_eV": 0.09, "r²SCAN_gap_with_the_coupling_eV": 0.12, "valence_top_at": "Γ", "conduction_bottom_at": "Γ", "valence_spin_splitting_meV": 0, "valence_spin_splitting_coefficient_α_eV_Å": 0, "conduction_spin_splitting_meV": 0, "conduction_spin_splitting_coefficient_α_eV_Å": 0}, "structure": {"cell": {"a": 5.013, "c": 10.111}, "sites": [["Ca", "2a", 0, 0, 0], ["Bi", "4e", 0, 0, 0.3328], ["O", "4f", 0.3178, 0.3178, 0], ["O", "8j", 0.2979, 0.2979, 0.3214]], "relaxed_in": "r²SCAN", "starting_structure": "a guess, made by putting other elements into another crystal's structure, and relaxing or resizing it with learned potentials"}, "ground_state": {"method": "r²SCAN", "program": "dft", "energy_above_hull_meV_per_atom": 55, "magnetic_order": "none"}, "notes_on_the_results": {"notes": ["Without the coupling, neither edge is a threefold level that lies clear of the other bands, so no split-off energy is given.", "The remaining notes are on the crystal's structure and ground state.", "Another structure of this formula, one built by analogy with a form of SrBi₂O₆, in space group P-31m, lies 27 meV per atom below the crystal.", "In r²SCAN, a gap as narrow as this crystal's is often half the real one, or less."]}, "run_times": {"this_property": ["r²SCAN+SOC single point with band energies (18 atoms, 100 k-points, with a search for the band edges over many further k-points): 14 s on 16 vCPUs (AMD EPYC)."]}}